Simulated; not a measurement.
{"material": "amorphous Ti₄₈Ta₂₅Ge₂₀Nb₇ oxide", "nominal_atomic_percent": {"Ge": 6.33, "Nb": 2.22, "O": 68.35, "Ta": 7.91, "Ti": 15.19}, "how_its_cells_were_made": "The learned potential PET-MAD-S 1.6 cooled 6 melts of about 99 atoms (starting temperature 2700 to 4000 K) at 60 to 87 K/ps, with its pressure corrected to DFT's, to 45% of their starting temperature, and then to 300 K in a few ps. VASP, in r²SCAN+rVV10 without spin, then relaxed each glass's atoms and volume at 0 K. Springs kept the hot anions from pairing. So fast a quench leaves more disorder than a real glass has, and the composition may really crystallise or unmix.", "cell": "Number 6 of 6. One cell's values scatter about the glass's.", "atoms_in_the_cell": {"Ge": 7, "Nb": 2, "O": 69, "Ta": 8, "Ti": 15}, "structure": {"method": "A learned potential's quench, last relaxed in r²SCAN+rVV10 by our DFT code.", "cubic_cell_side_angstrom": 10.879, "positions_angstrom": {"Ge": [[6.91, 10.82, 6.93], [8.61, 0.64, 4.42], [1.11, 9.17, 10.0], [3.19, 8.07, 8.1], [0.22, 10.0, 5.28], [2.71, 6.53, 5.54], [10.76, 7.76, 3.04]], "Nb": [[10.28, 6.69, 6.25], [6.09, 0.52, 10.72]], "O": [[5.83, 1.13, 7.54], [9.79, 3.19, 4.97], [2.69, 1.3, 7.65], [7.1, 7.9, 2.81], [0.82, 4.2, 0.32], [3.69, 5.45, 6.49], [2.95, 4.04, 2.2], [2.54, 6.46, 8.61], [7.82, 0.31, 0.78], [2.98, 7.52, 4.06], [8.39, 10.43, 7.7], [7.19, 3.96, 5.19], [2.0, 9.28, 8.5], [4.28, 0.13, 5.24], [7.29, 1.09, 5.52], [7.54, 4.95, 9.53], [6.44, 9.92, 9.56], [6.41, 7.05, 7.85], [5.24, 1.16, 1.54], [9.61, 2.36, 10.24], [1.24, 7.18, 6.25], [10.2, 0.61, 5.12], [0.45, 3.8, 2.93], [0.19, 4.89, 6.25], [0.78, 7.5, 10.4], [5.96, 6.72, 5.07], [1.15, 6.94, 2.21], [1.91, 10.4, 5.53], [10.25, 6.72, 4.33], [10.29, 8.96, 6.43], [6.27, 9.38, 6.22], [8.02, 2.76, 7.43], [4.47, 2.68, 5.84], [6.6, 2.08, 9.99], [5.22, 8.99, 3.78], [5.95, 4.44, 7.4], [4.51, 3.1, 8.77], [2.13, 5.26, 4.32], [1.51, 1.95, 10.32], [3.01, 10.07, 2.88], [10.58, 4.99, 9.17], [9.18, 6.1, 0.23], [10.73, 1.58, 1.66], [2.83, 1.67, 1.77], [1.96, 10.0, 0.39], [8.37, 1.77, 3.12], [3.58, 8.15, 6.38], [8.23, 7.4, 5.78], [2.17, 3.96, 8.94], [10.14, 7.25, 8.11], [1.81, 2.42, 5.03], [10.76, 2.61, 7.66], [5.15, 3.78, 0.53], [9.48, 8.02, 1.92], [0.39, 9.29, 3.68], [4.5, 8.27, 9.2], [2.71, 5.94, 0.51], [7.99, 5.45, 2.81], [10.46, 9.88, 9.53], [4.48, 6.7, 2.22], [4.06, 0.73, 10.22], [4.89, 9.61, 0.97], [8.01, 3.37, 1.37], [5.78, 3.46, 3.11], [8.18, 9.84, 4.19], [4.86, 5.49, 9.45], [8.75, 5.37, 7.05], [8.23, 7.97, 9.28], [6.58, 7.44, 0.45]], "Ta": [[2.76, 6.0, 2.48], [0.23, 3.15, 9.4], [8.91, 1.8, 1.06], [6.28, 2.78, 6.5], [3.46, 9.47, 4.57], [6.88, 5.95, 6.49], [1.29, 2.85, 1.55], [6.95, 8.43, 4.7]], "Ti": [[3.72, 4.83, 8.22], [8.98, 6.07, 9.35], [0.74, 3.83, 4.72], [3.12, 1.44, 5.89], [5.48, 8.17, 1.94], [9.46, 3.56, 6.68], [6.28, 8.08, 9.54], [8.17, 6.81, 1.57], [1.49, 5.86, 10.13], [4.56, 2.88, 1.91], [3.39, 10.78, 1.2], [7.55, 3.75, 3.22], [3.11, 1.97, 9.24], [5.97, 4.04, 9.77], [9.44, 9.06, 8.28]]}}, "density": {"method": "The volume that VASP's r²SCAN+rVV10 gave after the learned potential's quench.", "known_error": "It was 4% from the measured density (root mean square) in 45 oxide glasses and dense films.", "g_per_cm3": 5.11}, "thermal_conductivity": {"method": "Calculated by the harmonic theory of Allen and Feldman, in r²SCAN+rVV10 without spin, by our plane-wave PAW DFT code. That relaxed the cell's atoms again at its volume, to 0.003 eV/Å, and found its force constants by perturbation theory, at 500 eV and Γ. They were interpolated to 4×4×4 wavevectors, with the long-ranged forces of the Born charges. A mode's diffusivity sums its couplings to the others by the heat flux, and we gave that sum's delta function a Gaussian's standard deviation of 1.2 meV, which is four spacings of the lower half of the modes. The modes have Bose–Einstein statistics, and the structure is frozen at every temperature. Anharmonicity, the long free paths of sound waves, any electrons' heat and a film's interfaces are left out.", "known_error": "It usually reads low, and it failed its check on films. For about 55 bulk oxide glasses at room temperature, it gave a median 0.8 of the measured value, and 0.65 to 1.1 for eight in ten. About a quarter of those were measured as diffusivities, which we multiplied by our own heat capacities. For 19 oxide and nitride films the median was 0.8 too, but that range was 0.5 to 1.6, and it predicted the changes between one laboratory's films no better than assuming none. In–Zn and In–Ga–Zn oxides read 0.45 to 0.75, and no oxide of Hf or Zr could be checked. Other temperatures are nearly unchecked, and the cold values can be much lower still, as Si₃N₄'s was at 100 K.", "cautions": ["Some of these results are doubtful; see the notes after them."], "at_300_k_w_per_m_k": 0.832, "along_x_y_and_z_at_300_k_w_per_m_k": [0.887, 0.787, 0.821], "by_temperature_w_per_m_k": {"100 K": 0.401, "150 K": 0.56, "200 K": 0.678, "250 K": 0.766, "300 K": 0.832, "400 K": 0.919, "500 K": 0.971, "600 K": 1.0}, "notes_on_the_results": {"cautions": ["In this cell, some interpolated modes away from Γ are imaginary, and are left out."]}}, "dielectric_response": {"method": "Perturbation theory in r²SCAN+rVV10 by our DFT code, on a shifted 2×2×2 mesh, with the ions' part from the harmonic modes at Γ. One soft mode can dominate that part in a cell.", "known_error": "These weren't themselves checked against measurements. In 356 oxide cells both constants were a median 2% above those of a method in VASP, whose static constant erred by about 25% against measured oxides. That one was 1.6 to 1.8 times too high for five of nine films with much La or Zr, and only 0.4 to 0.6 of the four highest measured constants, those of Nb₂O₅, SrTa₂O₆, LaLuO₃ and a bismuth borate.", "electronic_dielectric_constant": 4.48, "static_dielectric_constant": 20.9, "mean_born_charges_e": {"Ge": 3.96, "Nb": 6.19, "O": -2.4, "Ta": 6.2, "Ti": 5.07}}, "run_times": ["r²SCAN+rVV10 relaxation, perturbation theory with a field and Allen–Feldman sums in our DFT code (101 atoms): 591 s on 16 vCPUs (AMD EPYC)."]}